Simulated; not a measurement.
{"material": "amorphous As₃₆Ga₁₉Se₄₅", "family": "infrared chalcogenide glasses", "design": {"base": "Se", "second": "As", "second_percent": 36, "third": "Ga", "third_percent": 19, "fourth": null, "fourth_percent": 0}, "nominal_atomic_percent": {"As": 36.0, "Ga": 19.0, "Se": 45.0}, "method": "One cell of this glass, which learned potentials quenched from the melt and DFT then relaxed. One cell's values scatter about the glass's. The melts were cooled under a load, which was chosen to bring six trial glasses near their measured densities. So fast a quench leaves more disorder than a real glass has, and the composition may really crystallise or unmix. VASP then calculated the cells in r²SCAN+rVV10 at one k-point, without spin. A learned potential proposes how the ions follow a strain or a field, and directions in which it slides are pinned. That can leave one cell's modulus a fifth too high. The moduli are Voigt's averages, an upper bound. Neighbours are counted within 0.4 Å of the sum of their covalent radii but not across four-membered rings, and their means are over the atoms. The mean bond length averages each kind of bond's median. The formation energy is from the elements' crystals and molecules, with no correction. The electrons' responses are plain r²SCAN's. The spectrum is of independent electrons on a finer mesh, with the empty bands raised by HSE06's shift. Tauc's line is fitted where α is 100,000 to 400,000 per cm. The index is at 1550 nm, from that spectrum alone. The index leaves out the defects' absorption, below the Tauc gap or under 0.25 eV in r²SCAN. A nearly gapless cell's index can be a fifth from the others'.", "check_against_measurements": {"summary": "Against measurements on chalcogenide films and glasses, this method's mean error, and its root-mean-square error in a change, were: density 3% low and 4% (32 cases, and 1 with no value); Young's modulus 14% low and 20% (32 cases); index 7% high and 11% (18 cases); dielectric constant κ 4% high and 24% (8 cases, and 2 with no value); Tauc gap 22% low and 29% (27 cases). Over amorphous materials of all sorts, they were 1% high and 2% for 50 bond lengths, and 1% high and 13% for 53 coordination numbers. Between like materials the Tauc gap did no better than predicting no change. There were too few cases to judge dielectric constant κ. No formation energy or thermal conductivity was compared.", "properties": {"density": {"bar": "met", "least_change_taken_as_resolved": "10%"}, "Young's modulus": {"bar": "missed, with an error in a change of 20%, against a bar of 13% and 44% for predicting no change", "least_change_taken_as_resolved": "22%"}, "refractive index": {"bar": "missed, with an error in a change of 11%, against a bar of 3.5% and 22% for predicting no change", "least_change_taken_as_resolved": "13%"}, "mean bond length": {"bar": "missed, with an error in a change of 2.7% among films, against a bar of 2% and 22% for predicting no change", "least_change_taken_as_resolved": "4%"}, "mean coordination number": {"bar": "missed, with an error in a change of 13% (15% among films), against a bar of 10% and 69% for predicting no change", "least_change_taken_as_resolved": "17%"}}, "failed": {"Tauc gap, between like materials": "an error in a change of 29%, against a bar of 9% and 24% for predicting no change"}}, "atoms_in_the_cell": {"As": 35, "Ga": 19, "Se": 44}, "density_g_per_cm3": 4.657, "youngs_modulus_gpa": 25.017, "mean_coordination": 2.939, "mean_bond_length_angstrom": 2.445, "formation_energy_ev_per_atom": -0.251, "bulk_modulus_gpa": 17.842, "shear_modulus_gpa": 9.878, "failures": [], "structure_from_the_learned_potential": {"cubic_cell_side_angstrom": 13.773, "positions_angstrom": {"As": [[6.516, 4.343, 9.734], [11.122, 7.52, 7.473], [7.507, 12.043, 7.087], [7.059, 7.273, 5.038], [2.512, 1.822, 11.71], [4.255, 5.441, 4.315], [7.737, 1.721, 7.421], [9.955, 0.908, 8.134], [3.704, 8.628, 0.447], [9.87, 4.665, 8.369], [7.766, 9.028, 10.659], [5.496, 5.028, 11.948], [7.871, 4.2, 7.042], [8.826, 5.543, 5.101], [2.778, 3.984, 5.719], [5.992, 10.084, 7.671], [7.799, 8.438, 8.205], [11.946, 5.507, 12.184], [1.503, 5.608, 13.103], [12.837, 13.696, 6.41], [2.204, 5.822, 2.97], [9.603, 4.59, 12.272], [9.125, 8.712, 4.74], [7.601, 2.124, 9.916], [4.957, 3.792, 2.607], [9.197, 10.439, 7.981], [11.417, 1.978, 6.486], [3.384, 6.232, 0.828], [9.189, 11.076, 10.348], [3.097, 4.283, 11.608], [10.042, 2.683, 9.82], [1.562, 12.541, 10.703], [7.088, 12.449, 10.321], [10.866, 6.97, 5.09], [5.73, 10.384, 10.134]], "Ga": [[8.573, 0.12, 13.514], [5.386, 11.909, 4.207], [12.421, 9.473, 12.152], [3.198, 7.054, 9.541], [12.918, 4.353, 1.749], [0.126, 11.57, 4.054], [4.573, 1.535, 5.253], [2.947, 9.36, 2.619], [5.323, 0.648, 12.708], [2.272, 12.655, 7.156], [11.074, 2.751, 3.287], [6.918, 0.704, 2.198], [11.628, 12.433, 12.444], [10.143, 6.349, 1.68], [1.15, 11.512, 0.275], [6.772, 7.405, 2.574], [2.693, 8.947, 5.806], [12.145, 10.726, 1.341], [13.606, 6.723, 9.701]], "Se": [[13.602, 0.137, 4.183], [13.01, 4.454, 10.338], [9.083, 8.481, 2.323], [0.961, 0.784, 7.654], [12.444, 6.687, 1.653], [6.473, 5.272, 1.484], [2.816, 11.486, 12.389], [8.898, 6.56, 13.403], [4.51, 1.176, 10.501], [1.38, 7.965, 3.899], [2.829, 11.386, 9.114], [2.046, 11.611, 2.519], [8.547, 5.677, 10.183], [6.546, 2.383, 3.992], [10.024, 1.186, 4.712], [6.712, 12.329, 12.716], [11.156, 2.89, 0.877], [4.544, 13.064, 6.213], [6.004, 9.009, 0.973], [10.467, 10.44, 13.381], [1.445, 8.117, 10.71], [3.757, 7.398, 7.231], [2.574, 2.161, 4.155], [4.478, 2.991, 7.119], [0.133, 9.286, 0.265], [9.026, 13.364, 1.984], [13.031, 3.769, 4.082], [3.299, 1.171, 0.087], [2.679, 4.686, 9.363], [4.631, 9.585, 4.377], [11.925, 10.334, 3.609], [7.731, 11.871, 4.743], [1.046, 10.742, 6.195], [11.411, 10.013, 7.303], [5.002, 13.066, 2.182], [11.525, 7.606, 10.903], [13.414, 6.96, 7.325], [5.105, 7.21, 11.082], [7.026, 2.023, 0.019], [13.036, 12.992, 0.586], [1.09, 3.607, 0.547], [12.915, 11.356, 10.659], [9.227, 4.452, 2.988], [10.196, 0.4, 11.84]]}}, "structure_relaxed_by_dft": {"cubic_cell_side_angstrom": 13.832, "positions_angstrom": {"As": [[6.47, 4.473, 9.663], [11.05, 7.495, 7.543], [7.518, 12.048, 7.117], [7.161, 7.392, 5.033], [2.511, 1.875, 11.851], [4.369, 5.528, 4.31], [7.797, 1.744, 7.21], [9.951, 0.874, 8.085], [3.741, 8.638, 0.469], [9.976, 4.625, 8.344], [7.762, 9.018, 10.763], [5.545, 4.981, 11.996], [7.943, 4.223, 7.015], [8.838, 5.564, 5.077], [2.888, 4.122, 5.761], [5.926, 10.083, 7.699], [7.719, 8.386, 8.299], [11.898, 5.558, 12.234], [1.498, 5.695, 13.175], [12.888, 13.768, 6.441], [2.247, 5.834, 3.005], [9.554, 4.629, 12.271], [9.264, 8.791, 4.713], [7.514, 2.182, 9.71], [5.004, 3.834, 2.609], [9.106, 10.426, 8.063], [11.456, 1.994, 6.484], [3.424, 6.233, 0.846], [9.053, 11.183, 10.385], [3.08, 4.337, 11.691], [9.959, 2.641, 9.806], [1.618, 12.563, 10.736], [6.848, 12.401, 10.31], [10.894, 6.939, 5.126], [5.649, 10.233, 10.198]], "Ga": [[8.596, 0.074, 13.549], [5.42, 11.969, 4.224], [12.474, 9.52, 12.206], [3.202, 7.043, 9.588], [13.02, 4.339, 1.79], [0.162, 11.614, 4.087], [4.619, 1.582, 5.269], [2.954, 9.386, 2.635], [5.355, 0.679, 12.804], [2.288, 12.709, 7.163], [11.126, 2.761, 3.284], [6.977, 0.704, 2.215], [11.697, 12.496, 12.514], [10.236, 6.36, 1.668], [1.157, 11.558, 0.28], [6.849, 7.462, 2.548], [2.736, 8.99, 5.84], [12.218, 10.761, 1.367], [13.64, 6.791, 9.772]], "Se": [[13.758, 0.126, 4.246], [13.085, 4.525, 10.432], [9.192, 8.514, 2.3], [0.954, 0.748, 7.725], [12.548, 6.68, 1.72], [6.525, 5.327, 1.472], [2.842, 11.536, 12.456], [8.984, 6.629, 13.447], [4.494, 1.25, 10.619], [1.413, 7.979, 3.963], [2.979, 11.52, 9.137], [2.07, 11.656, 2.526], [8.591, 5.706, 10.145], [6.605, 2.41, 3.995], [10.127, 1.12, 4.69], [6.672, 12.386, 12.753], [11.259, 2.916, 0.866], [4.565, 13.158, 6.209], [6.031, 9.109, 1.027], [10.54, 10.498, 13.453], [1.466, 8.176, 10.734], [3.858, 7.487, 7.309], [2.622, 2.29, 4.209], [4.561, 3.048, 7.148], [0.14, 9.326, 0.261], [9.051, 13.363, 1.965], [13.084, 3.742, 4.134], [3.339, 1.195, 0.148], [2.653, 4.693, 9.422], [4.643, 9.651, 4.393], [12.004, 10.383, 3.646], [7.76, 11.799, 4.761], [1.072, 10.768, 6.239], [11.35, 9.969, 7.46], [5.051, 13.134, 2.201], [11.541, 7.668, 10.942], [13.365, 7.005, 7.396], [5.12, 7.177, 11.186], [7.108, 2.02, 0.034], [13.103, 13.043, 0.611], [1.232, 3.717, 0.687], [12.959, 11.399, 10.703], [9.284, 4.457, 2.985], [10.236, 0.382, 11.891]]}}, "run_times": ["melt and quench on a learned NEP in LAMMPS, and an anneal on PET-MAD-S 1.6, 6 runs (98 to 102 atoms): 1,170 to 1,268 s each on 4 vCPUs (AMD EPYC).", "r²SCAN+rVV10 relaxation in VASP, 6 runs (98 to 102 atoms): 282 to 856 s each on 16 vCPUs (AMD EPYC, Intel Xeon).", "r²SCAN response to a field in VASP, 3 runs (98 to 102 atoms): 934 to 2,767 s each on 16 vCPUs (AMD EPYC, Intel Xeon).", "r²SCAN+rVV10 force constants in VASP, 2 runs (98 to 102 atoms): 391 to 683 s each on 16 vCPUs (AMD EPYC, Intel Xeon).", "r²SCAN+rVV10 elastic constants in VASP, 6 runs (98 to 102 atoms): 539 to 899 s each on 16 vCPUs (Intel Xeon).", "HSE06 levels in VASP, 4 runs (98 to 102 atoms): 136 to 1,014 s each on 16 vCPUs (AMD EPYC, Intel Xeon).", "r²SCAN optical spectrum in VASP, 4 runs (98 to 102 atoms): 361 to 623 s each on 16 vCPUs (AMD EPYC, Intel Xeon).", "r²SCAN response to a field in VASP, with no result: 90 s on 16 vCPUs (Intel Xeon)."]}